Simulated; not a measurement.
{"formula": "La4GeBiSe2", "space_group": "P2/m", "property": "Bader charges", "method": {"name": "r²SCAN+rVV10, with Bader's analysis of the density", "program": "our DFT code", "known_error": "In our tests on over 100 crystals, our DFT code's and VASP's mean charges of an element differed by 0.01 e in the median, and by about 0.3 e at most, in perchlorates, where our DFT code's match a calculation with all the electrons."}, "notes": ["A Bader charge is not an oxidation state: in a salt it's usually smaller, and in an alloy it also counts how the atoms share the space.", "Our own script averages the atoms' charges, and gives any maximum of the density on a bond between two like atoms of a non-metal or metalloid to those atoms.", "Electrons between the atoms, as in an electride, count as an atom's unless the density has a maximum there.", "The values leave out spin–orbit coupling."], "values": {"mean_charges_e": {"La": 1.58, "Ge": -1.89, "Bi": -1.57, "Se": -1.43}, "mean_basin_volumes_Å3": {"La": 24.1, "Ge": 37.8, "Bi": 43.1, "Se": 35.3}}, "structure": {"cell": {"a": 7.617, "b": 4.452, "c": 7.76, "beta": 109.58}, "sites": [["La", "2m", 0.2539, 0, 0.764], ["La", "2n", 0.2462, 0.5, 0.2378], ["Ge", "1a", 0, 0, 0], ["Bi", "1f", 0, 0.5, 0.5], ["Se", "1e", 0.5, 0.5, 0], ["Se", "1g", 0.5, 0, 0.5]], "relaxed_in": "r²SCAN+rVV10", "starting_structure": "a calculated one from the Alexandria database"}, "ground_state": {"method": "r²SCAN+rVV10", "program": "our DFT code", "energy_above_hull_meV_per_atom": 46, "magnetic_order": "none"}, "run_times": {"this_property": ["Our DFT code, r²SCAN+rVV10 single point with Bader charges (8 atoms, 378 k-points): 22 s on 16 vCPUs (AMD EPYC)."]}}